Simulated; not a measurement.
{"formula": "PbZnO3", "space_group": "R3c", "property": "Seebeck coefficient against doping and temperature", "of": {"carriers": "holes"}, "method": {"name": "Boltzmann equation at a constant relaxation time, on HSE06's bands with spin–orbit coupling, as our own script fitted them to its levels and r²SCAN's", "program": "The DFT code and BoltzTraP2 26.3.1", "known_error": "In our tests on 16 doped crystals with gaps under 1 eV in r²SCAN, it missed 66 measured coefficients by 20 μV/K in the median, and nine in ten by under 70."}, "notes": ["BoltzTraP2 interpolated the bands from 119 k-points that symmetry leaves distinct, and misses further points near the edges by about 1 meV.", "Each mass is that of one parabolic band with as many holes and the same conductivity or Seebeck coefficient.", "The values without an axis are for grains of all orientations side by side.", "While one sign of carrier conducts, the coefficient depends on how the relaxation time changes with energy, and not on its length. The second set of values has scattering in proportion to the density of states, which in doped crystals missed measurements by more, nearly always falling short, and sometimes had the wrong sign.", "Doping only moves the Fermi level in the static crystal's bands, which is crude at 10²¹ per cm³. Phonon drag and polarons are left out, and whether the crystal can be so doped or so heated isn't calculated.", "The remaining notes are on the crystal's structure and ground state.", "The gap of an oxide of Zn, Cd, In or tetravalent Sn in r²SCAN is often half the real one."], "caution": "Some of these results are doubtful; see the notes after them.", "values": {"net_doping_per_cm3": [1e+18, 1e+19, 1e+20, 1e+21], "seebeck_coefficient_microvolt_per_K": {"300 K": [732, 534, 338, 158], "600 K": [818, 620, 422, 228], "900 K": [617, 665, 469, 273]}, "seebeck_coefficient_with_scattering_by_density_of_states_microvolt_per_K": {"300 K": [632, 434, 245, 89], "600 K": [743, 550, 353, 166], "900 K": [-750, 193, 411, 224]}, "seebeck_coefficient_by_axis_microvolt_per_K": {"a": {"300 K": [726, 528, 333, 152], "600 K": [813, 615, 417, 223], "900 K": [625, 660, 465, 269]}, "c": {"300 K": [751, 553, 357, 174], "600 K": [832, 634, 436, 240], "900 K": [597, 675, 480, 284]}}, "conductivity_over_relaxation_time_1e18_per_ohm_m_s": {"300 K": [0.011, 0.11, 1.1, 9.9], "600 K": [0.0075, 0.075, 0.74, 6.9], "900 K": [0.0065, 0.055, 0.55, 5.2]}, "conductivity_over_relaxation_time_by_axis_1e18_per_ohm_m_s": {"a": {"300 K": [0.012, 0.12, 1.2, 11], "600 K": [0.0082, 0.082, 0.82, 7.5], "900 K": [0.0069, 0.059, 0.59, 5.6]}, "c": {"300 K": [0.0076, 0.076, 0.76, 7.5], "600 K": [0.006, 0.06, 0.6, 5.7], "900 K": [0.0056, 0.047, 0.46, 4.5]}}, "undoped_seebeck_coefficient_microvolt_per_K": {"900 K": -568}, "undoped_seebeck_coefficient_with_scattering_by_density_of_states_microvolt_per_K": {"900 K": -584}, "undoped_seebeck_coefficient_by_axis_microvolt_per_K": {"a": {"900 K": -564}, "c": {"900 K": -576}}, "undoped_conductivity_over_relaxation_time_1e18_per_ohm_m_s": {"900 K": 0.011}, "undoped_conductivity_over_relaxation_time_by_axis_1e18_per_ohm_m_s": {"a": {"900 K": 0.011}, "c": {"900 K": 0.011}}, "undoped_carriers_of_each_sign_per_cm3": {"900 K": 8.7e+16}, "fermi_level_below_the_valence_band_top_eV": {"300 K": [-0.14, -0.08, -0.02, 0.05], "600 K": [-0.37, -0.25, -0.13, 0.0], "900 K": [-0.61, -0.44, -0.26, -0.07]}, "conductivity_mass_in_electron_masses": {"300 K": [2.6, 2.6, 2.6, 2.9], "600 K": [3.8, 3.8, 3.8, 4.1], "900 K": [5.1, 5.1, 5.2, 5.4]}, "seebeck_mass_in_electron_masses": {"300 K": [6.4, 6.4, 6.4, 6.6], "600 K": [6.2, 6.2, 6.2, 6.1], "900 K": [6.0, 6.0, 6.0, 5.9]}, "highest_power_factor_over_relaxation_time_1e10_W_per_m_K2_s": {"300 K": 25, "600 K": 36, "900 K": 39}, "doping_at_that_power_factor_per_cm3": {"300 K": 1e+21, "600 K": 1e+21, "900 K": 1e+21}, "seebeck_coefficient_at_that_power_factor_microvolt_per_K": {"300 K": 158, "600 K": 228, "900 K": 273}, "gap_of_these_bands_eV": 1.19}, "structure": {"cell": {"a": 5.429, "c": 14.352}, "sites": [["Pb", "6a", 0, 0, 0], ["Zn", "6a", 0, 0, 0.218], ["O", "18b", 0.042, 0.3595, 0.2749]], "relaxed_in": "r²SCAN", "starting_structure": "a calculated one from the Materials Project"}, "ground_state": {"method": "r²SCAN", "program": "dft", "energy_above_hull_meV_per_atom": 12, "magnetic_order": "none"}, "notes_on_the_results": {"notes": ["The bands are r²SCAN's, corrected by a fit to HSE06's own levels at 54 k-points. Near the edges the fit misses a point that is left out of it by about 7 meV, on average.", "The bands have a gap of 1.19 eV, against a gap of 0.22 eV in r²SCAN with spin–orbit coupling.", "Within 0.3 eV of their top, the valence bands have maxima at Γ (one valley), at Γ (one valley, 0.03 eV lower), at a point near k = (0.23, 0.23, 0) (6 valleys, 0.21 eV lower) and at the zone-boundary point k = (0, 0.5, 1) (3 valleys, 0.24 eV lower). Here k is in the reciprocal axes of the conventional cell. Valleys with a barrier of under 15 meV between them count as one.", "The undoped crystal's own electrons and holes change the coefficient by 10 μV/K or more up to 10¹⁸ per cm³ at 900 K, and the second set's often at heavier doping and lower temperature too. Those values hang on the gap, and on giving electrons and holes the same relaxation time.", "The undoped values hang on the gap, and the coefficient above all on the assumption that electrons and holes have the same relaxation time. At 900 K they hold only for a perfect crystal, since a real one's defects can outnumber so few carriers. At 300 and 600 K the gap is too wide for the sums to give them.", "The highest power factor is sought among the dopings of 10¹⁷ to 10²¹ per cm³ that give the coefficient the carriers' own sign, and leave the Fermi level within 0.5 eV of the gap. At 300, 600 and 900 K it is still rising at one of those limits."]}, "run_times": {"this_property": ["r²SCAN+SOC single point with band energies, 5 runs (10 atoms, 162 k-points): from 8 s (bands at 22 k-points) to 29 s (bands at 89 k-points) on 16 vCPUs, summing to 80 s.", "Gaussian-process model of a hybrid's correction to the bands, 3 runs: 1 to 2 s each on 4 vCPUs (AMD EPYC), summing to 4 s.", "HSE06+SOC single point with band energies, 2 runs (10 atoms, 3×3×3 k-mesh, light settings): 2.1 min (bands at 20 k-points) and 3.0 min (bands at 28 k-points) on 16 vCPUs (Intel Xeon).", "BoltzTraP2, band interpolation and Boltzmann transport (10 atoms, 20 bands, 119 irreducible k-points): 9 s on 4 vCPUs (AMD EPYC).", "BoltzTraP2, band interpolation and search for valleys (10 atoms, 20 bands, 119 irreducible k-points): 3 s on 4 vCPUs (AMD EPYC).", "Together these used 1.7 vCPU-hours."]}}